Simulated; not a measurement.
{"series": "Knocking atoms off Si(110), with one H on each top Si atom, then modified (H replaced by F: 1 in the cell, or 0.8 per nm²), along the normal", "what_changes": "the kicked atoms", "about": "These values are gathered from the members' own records, and the series may have further members that aren't given here. A pair of members is compared in the methods that have both. The methods disagree on it if two put it in opposite orders, each by more than any stated margin, and it's otherwise too close to tell if one is within that margin. Signs are counted likewise. A percentage is null where the mean size is within the margin. Agreement between methods doesn't show that they're right.", "quantities": [{"quantity": "the least kick that takes it off, in eV", "methods_and_checks": ["Molecular dynamics in r²SCAN in VASP, on few k-points, with each threshold found to within 3%. Where surfaces are compared, each has one site, chosen for its few bonds to the host, and beside a foreign atom if any is. It needn't be the easiest site. A group's atoms all get the same velocity, and the threshold for a recoil of just one of them could be quite different. A sample was searched again in other functionals. Three thresholds in r²SCAN were checked against electron-beam damage. A threshold's largest part is the energy to free an atom, which was checked by 24 elements' cohesive energies, without zero-point or spin–orbit terms. In r²SCAN those are a mean of 0.36 eV (6%) off, and the differences between elements 0.51 eV (25%), of which 94% have the right sign. The three thresholds meet the marks that were set beforehand, but those differences miss theirs, of 20%, so a comparison between elemental solids is rough."], "members": [{"member": "F from atom 82, with 1 bond to Si", "r²SCAN": 6.9}, {"member": "SiF from atom 66, with 3 bonds to Si", "note": "After a weaker kick it comes back while moving fast sideways, and might then bounce off.", "r²SCAN": 9.67}]}, {"quantity": "the frozen removal energy, in eV", "methods_and_checks": ["In VASP, on few k-points. The energy to take the kicked atoms far away with every atom frozen, theirs and the slab's, as single points on the r²SCAN structure. The slab and the free atoms are each neutral, and each the lowest that a few starting spins led to. The other methods start from r²SCAN's electronic states, and only rVV10 has long-range dispersion. Nothing relaxes, so it's more than a desorption energy. It can't be measured."], "members": [{"member": "F from atom 82, with 1 bond to Si", "r²SCAN": 5.8, "r²SCAN+rVV10": 5.85, "PBEsol": 6.17, "RPBE": 5.57, "HSE06": 5.69}, {"member": "SiF from atom 66, with 3 bonds to Si", "r²SCAN": 6.62, "r²SCAN+rVV10": 6.81, "PBEsol": 6.57, "RPBE": 5.82, "HSE06": 6.66}], "agreement": {"margin": 0.1, "all methods": {"on_each_member's_sign": {"agree": 2, "disagree": 0}, "on_each_pair's_order": {"agree": 1, "disagree": 0}}, "r²SCAN+rVV10 against r²SCAN": {"on_each_member's_sign": {"agree": 2, "disagree": 0}, "on_each_pair's_order": {"agree": 1, "disagree": 0}, "mean_difference": 0.12, "mean_absolute_difference_as_percent_of_the_mean_size": 1.9, "mean_absolute_difference_in_changes_between_members_as_percent_of_their_mean_size": 17.1}, "PBEsol against r²SCAN": {"on_each_member's_sign": {"agree": 2, "disagree": 0}, "on_each_pair's_order": {"agree": 1, "disagree": 0}, "mean_difference": 0.16, "mean_absolute_difference_as_percent_of_the_mean_size": 3.4, "mean_absolute_difference_in_changes_between_members_as_percent_of_their_mean_size": 51.2}, "RPBE against r²SCAN": {"on_each_member's_sign": {"agree": 2, "disagree": 0}, "on_each_pair's_order": {"agree": 1, "disagree": 0}, "mean_difference": -0.515, "mean_absolute_difference_as_percent_of_the_mean_size": 8.3, "mean_absolute_difference_in_changes_between_members_as_percent_of_their_mean_size": 69.5}, "HSE06 against r²SCAN": {"on_each_member's_sign": {"agree": 2, "disagree": 0}, "on_each_pair's_order": {"agree": 1, "disagree": 0}, "mean_difference": -0.035, "mean_absolute_difference_as_percent_of_the_mean_size": 1.2, "mean_absolute_difference_in_changes_between_members_as_percent_of_their_mean_size": 18.3}}}]}